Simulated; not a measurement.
{"material": "HfO2 with Si on 6.25% of the cation sites and uncompensated vacancies on 3.12% of the O sites, stress-free", "series": ["HfO2 with 2 Si on cation sites and n uncompensated anion vacancies, in a cell of 32 formula units, stress-free: the number n changes", "Fluorite oxides with 2 Si on cation sites and 2 uncompensated anion vacancies, in a cell of 32 formula units, stress-free: the host changes", "HfO2 with n Si on cation sites and 2 uncompensated anion vacancies, in a cell of 32 formula units, stress-free: the number n changes", "HfO2 with 2 X on cation sites and 2 uncompensated anion vacancies, in a cell of 32 formula units, stress-free: the element X changes"], "method": "Plane-wave PAW DFT in our DFT code, with static nuclei, in a neutral periodic cell of 32 formula units, Hf30Si2O62. Structures were searched with the learned potential PET-MAD, which also proposed the steps, and relaxed on r²SCAN+rVV10's forces at the k-point (¼, ¼, ¼). Values in r²SCAN, PBEsol and LDA are each relaxed again in that functional, on its own lattice, and HSE06's are single points on the r²SCAN+rVV10 structures. Energies, gaps and charges are taken on four k-points that include Γ, after a search for lower electronic states, which also tries spin in the main method, and in the others if the gap is narrow. A gap is between the last filled and the first empty level there, a defect's included. The smooth cutoff is centred at 570 eV, or 510 eV in HSE06. The cell's edges are free and its angles held. The polar phase's long axis is a, its polar and spacer layers alternate along b, and its polar axis is c. Space groups are those of the pure oxides. The starting state was tested for a plateau by relaxing its atoms further, towards 0.001 eV/Å, and then its cell if they moved, and any fall of over 0.5 meV per formula unit was kept. The reversed states and any minimum on a route weren't tested so. The cations are in one fixed quasi-random arrangement. Coordinations are Hoppe's effective ones, with their weighted bond lengths. The dopants' and vacancies' sites aren't searched again in the reversed state, so it can differ in energy. Uniform reversal is a climbing elastic band on which the rows of anions along c are held in step, as is the ions' net shift along a and b. The atoms are otherwise free. A barrier is its top over the starting state. That top wasn't tested for a second unstable direction, so a lower way may lie beside it. The polarisation is half the charge that a reversal moves along c, by Berry phases. Those phases, and the images' and the reversed state's energies, are at (¼, ¼, ¼). The steepest slope is the field along c at which the band's own path would run downhill throughout. Nothing is relaxed in a field, so it only estimates the intrinsic coercive field. Real films switch by nuclei and moving walls, at lower fields.", "known_errors": ["The checks against measurements give mean differences, for r²SCAN+rVV10 unless another method is named. Our marks were set beforehand. A value's is in brackets, and changes between compositions or stresses have to be within 50% of their size, with 80% going the right way.", "The polarisation by the tetragonal route, against spontaneous ones inferred from Y-doped HfO2 films: 12% off on 3 values (mark 20%). This met our marks.", "That polarisation, against √3 times the remanent one of (111) HfO2 films with Ce, Y or Zr: 2.1 times as large on 5 values (mark 20%); the changes are 46% off; 2 of 2 go the right way. This missed our marks. A remanent value counts only the part of a film that is polar and switches.", "The steepest slope of a uniform reversal's energy against its polarisation, on the route where it's least, against the coercive fields along c of (111) HfO2 films with Ce, Y or Zr: 7.7 times as large on 5 values (mark 50%). This missed our marks. Films switch by nuclei and moving walls.", "Barriers have no measured values. Other dopants weren't checked, nor the effects of vacancies or strain.", "VASP's r²SCAN+rVV10 differs by 4% on 22 barriers (of 74 meV per formula unit on average).", "In undoped crystals, on 24 barriers (of 106 meV per formula unit on average), the differences from the RPA are 5% for r²SCAN+rVV10, 7% for r²SCAN, 5% for PBEsol, 9% for LDA and 12% for HSE06.", "The free path is searched twice, the second time harder, and the lower sound one is kept. ", "Our DFT code warns that the Berry phases' mesh is coarse, but 2×2×4 k-points changed 15 polarisations by 0.3% at most.", "Another quasi-random arrangement of the dopants changed 48 uniform barriers by 11% on average, and 37 meV per formula unit at most."], "starting_state": {"r²SCAN+rVV10": {"a_b_c_A": [5.234, 4.981, 4.983], "volume_per_cation_site_A3": 32.48, "by_element": {"Si": {"coordination": 5.4, "bond_A": 1.797, "bader_charge_e": 3.31}, "Hf": {"coordination": 6.4, "bond_A": 2.122, "bader_charge_e": 2.65}, "O": {"coordination": 3.2, "bond_A": 2.083, "bader_charge_e": -1.39}}, "mean_anion_shifts_from_fluorite_A": {"tetragonal_along_a": 0.391, "polar_along_c": 0.258, "antipolar_along_c": 0.291}}, "gap_eV": {"r²SCAN+rVV10": 1.62, "HSE06": 2.28}}, "uniform_reversal": {"by the tetragonal structure": {"motion": "The threefold oxygens go back through their fluorite sites, and the same layers end polar.", "barrier_meV_per_formula_unit": {"r²SCAN+rVV10": 65.6, "r²SCAN": 58.1, "PBEsol": 69.3, "LDA": 76.8, "HSE06": 56.7}, "polarisation_uC_per_cm2": {"r²SCAN+rVV10": 46.4, "r²SCAN": 44.2, "PBEsol": 47.2, "LDA": 50.0}, "steepest_slope_as_a_field_there_and_back_MV_per_cm": {"r²SCAN+rVV10": [15.5, 10.3], "r²SCAN": [14.6, 8.5], "PBEsol": [17.0, 11.6], "LDA": [17.7, 12.4]}, "reversed_state's_energy_meV_per_formula_unit": {"r²SCAN+rVV10": 45.7, "r²SCAN": 43.6, "PBEsol": 43.2, "LDA": 47.1}, "r²SCAN+rVV10": {"tetragonal_minimum": "a distorted one, in which only 58% of the Hf and Zr that could have eight bonds keep them", "anions'_mean_travel_against_the_cations_A": 0.508, "effective_charge_of_an_anion_over_that_travel_e": -1.91, "images": {"charge_switched_uC_per_cm2": [0.0, 5.7, 11.5, 18.5, 25.0, 32.3, 37.9, 42.4, 49.3, 57.2, 65.9, 75.1, 81.1, 87.3, 92.7], "energy_meV_per_formula_unit": [0.0, 11.4, 26.4, 30.8, 27.2, 18.9, 15.0, 17.8, 28.5, 45.0, 59.8, 65.5, 63.2, 52.8, 45.7], "largest_force_left_eV_per_A": 0.08}}, "top": {"r²SCAN+rVV10": {"a_b_c_A": [5.251, 5.007, 5.016], "volume_per_cation_site_A3": 32.97, "by_element": {"Si": {"coordination": 4.0, "bond_A": 1.695, "bader_charge_e": 3.29}, "Hf": {"coordination": 6.0, "bond_A": 2.111, "bader_charge_e": 2.65}, "O": {"coordination": 2.9, "bond_A": 2.054, "bader_charge_e": -1.39}}, "mean_anion_shifts_from_fluorite_A": {"tetragonal_along_a": 0.372, "polar_along_c": -0.151, "antipolar_along_c": -0.162}}, "gap_eV": {"r²SCAN+rVV10": 1.88, "HSE06": 2.57}}}, "with the layers changing roles": {"motion": "The spacer layers turn polar as the polar ones turn into spacers. Halfway is the Pbcn structure, or the tetragonal one where the antipolar shift vanishes.", "barrier_meV_per_formula_unit": {"r²SCAN+rVV10": 66.4, "PBEsol": 66.6, "LDA": 69.8, "HSE06": 59.3}, "polarisation_uC_per_cm2": {"r²SCAN+rVV10": 42.5, "r²SCAN": 39.9, "PBEsol": 43.8, "LDA": 46.8}, "steepest_slope_as_a_field_there_and_back_MV_per_cm": {"r²SCAN+rVV10": [18.7, 5.4], "PBEsol": [18.9, 5.8], "LDA": [18.2, 5.3]}, "reversed_state's_energy_meV_per_formula_unit": {"r²SCAN+rVV10": 51.4, "r²SCAN": 47.1, "PBEsol": 48.4, "LDA": 53.9}, "no_field": "In r²SCAN the band takes another way, or is too irregular for one.", "antipolar_shift_near_halfway_A": {"r²SCAN+rVV10": 0.03, "r²SCAN": -0.01, "PBEsol": 0.03, "LDA": 0.03}, "r²SCAN+rVV10": {"anions'_mean_travel_against_the_cations_A": 0.454, "effective_charge_of_an_anion_over_that_travel_e": -1.96, "images": {"charge_switched_uC_per_cm2": [0.0, 5.0, 9.8, 15.2, 21.3, 37.5, 48.5, 57.4, 63.4, 67.9, 72.8, 76.8, 80.6, 85.0], "energy_meV_per_formula_unit": [0.0, 6.2, 22.8, 41.4, 51.6, 53.9, 50.8, 51.0, 63.4, 66.1, 64.9, 60.6, 56.2, 53.2, 51.4], "largest_force_left_eV_per_A": 0.08}}, "top": {"r²SCAN+rVV10": {"a_b_c_A": [5.217, 5.014, 5.0], "by_element": {"Si": {"coordination": 4.6, "bond_A": 1.75, "bader_charge_e": 3.3}, "Hf": {"coordination": 6.0, "bond_A": 2.115, "bader_charge_e": 2.65}, "O": {"coordination": 2.9, "bond_A": 2.069, "bader_charge_e": -1.39}}, "mean_anion_shifts_from_fluorite_A": {"tetragonal_along_a": 0.34, "polar_along_c": -0.08, "antipolar_along_c": 0.107}}, "gap_eV": {"r²SCAN+rVV10": 1.88, "HSE06": 2.56}}}, "across the cation planes": {"motion": "The threefold oxygens go on through a plane of cations, by the Pbcm structure. That moves charge the opposite way to the other two routes.", "barrier_meV_per_formula_unit": {"r²SCAN+rVV10": 192.5, "r²SCAN": 202.6, "PBEsol": 185.2, "LDA": 183.8, "HSE06": 216.8}, "polarisation_uC_per_cm2": {"r²SCAN+rVV10": 77.7, "r²SCAN": 79.3, "PBEsol": 77.4, "LDA": 76.7}, "steepest_slope_as_a_field_there_and_back_MV_per_cm": {"r²SCAN+rVV10": [38.0, 23.9], "r²SCAN": [36.7, 24.7], "PBEsol": [21.0]}, "reversed_state's_energy_meV_per_formula_unit": {"r²SCAN+rVV10": 32.3, "r²SCAN": 24.7, "PBEsol": 29.2, "LDA": 36.7}, "no_field": "In LDA the band takes another way, or is too irregular for one.", "r²SCAN+rVV10": {"anions'_mean_travel_against_the_cations_A": 0.776, "effective_charge_of_an_anion_over_that_travel_e": -2.09, "images": {"charge_switched_uC_per_cm2": [0.0, 4.4, 8.6, 16.3, 25.6, 39.4, 60.3, 84.2, 101.6, 117.1, 129.9, 141.7, 149.4, 155.3], "energy_meV_per_formula_unit": [0.0, 14.8, 52.9, 78.7, 91.6, 130.2, 175.1, 192.2, 182.3, 157.7, 119.1, 63.4, 39.3, 32.3], "largest_force_left_eV_per_A": 0.08}}, "top": {"r²SCAN+rVV10": {"a_b_c_A": [5.254, 4.965, 4.899], "volume_per_cation_site_A3": 31.95, "by_element": {"Si": {"coordination": 3.9, "bond_A": 1.757, "bader_charge_e": 2.67}, "Hf": {"coordination": 6.1, "bond_A": 2.117, "bader_charge_e": 2.67}, "O": {"coordination": 3.0, "bond_A": 2.072, "bader_charge_e": -1.38}}, "mean_anion_shifts_from_fluorite_A": {"tetragonal_along_a": 0.39, "polar_along_c": 0.664, "antipolar_along_c": 0.646}}, "gap_eV": {"r²SCAN+rVV10": 1.19, "HSE06": 1.73}}}}, "easiest_uniform_route": {"r²SCAN+rVV10": "by the tetragonal structure or with the layers changing roles (within 2 meV)", "PBEsol": "with the layers changing roles", "LDA": "with the layers changing roles", "HSE06": "by the tetragonal structure"}, "lowest_free_path_found": {"no_result": "PET-MAD would relax an uncompensated vacancy as a charged one, so it searched for a free path with those filled. "}, "changes": {"from": "HfO2 with Si on 6.25% of the cation sites, stress-free", "the barrier to uniform reversal by the tetragonal structure, in meV per formula unit": {"methods_agree_on_the_sign": "yes"}, "the barrier to uniform reversal with the layers changing roles, in meV per formula unit": "Not compared, as the two cases' bands pass by different structures halfway.", "the barrier to uniform reversal across the cation planes, in meV per formula unit": {"r²SCAN+rVV10": 1.2, "r²SCAN": 1.6, "PBEsol": -6.8, "LDA": 11.4, "HSE06": 1.3, "methods_agree_on_the_sign": "no"}, "the polarisation that reverses by the tetragonal structure, in μC/cm²": {"r²SCAN+rVV10": 3.8, "r²SCAN": 4.9, "PBEsol": 3.6, "LDA": 2.9, "methods_agree_on_the_sign": "yes"}, "the polarisation that reverses across the cation planes, in μC/cm²": {"r²SCAN+rVV10": -3.3, "r²SCAN": -3.9, "PBEsol": -2.8, "LDA": -2.3, "methods_agree_on_the_sign": "yes"}}, "r²SCAN+rVV10_structure_at_the_top_by_the_tetragonal_structure": {"cell_A": [[10.502, 0.0, 0.0], [0.0, 10.015, 0.0], [0.0, 0.0, 10.032]], "fractional_positions": {"Si": "0.9996 0.9968 0.0123; 0.2519 0.5078 0.2668", "Hf": "0.9909 0.0115 0.5304; 0.0036 0.2430 0.2618; 0.0170 0.2366 0.7817; 0.9847 0.4955 0.0229; 0.9866 0.5072 0.5271; 0.9982 0.7568 0.2719; 0.0163 0.7446 0.7808; 0.2648 0.0053 0.2788; 0.2642 0.0049 0.7799; 0.2491 0.2532 0.0394; 0.2399 0.2568 0.5159; 0.2596 0.5028 0.7823; 0.2426 0.7423 0.0309; 0.2322 0.7455 0.5195; 0.4935 0.0030 0.0311; 0.4845 0.0014 0.5326; 0.5225 0.2441 0.2795; 0.5114 0.2437 0.7834; 0.4906 0.5126 0.0348; 0.4837 0.4969 0.5249; 0.5005 0.7354 0.2724; 0.5096 0.7401 0.7780; 0.7580 0.9923 0.2806; 0.7603 0.0087 0.7830; 0.7499 0.2323 0.0136; 0.7367 0.2403 0.5305; 0.7642 0.5007 0.2785; 0.7599 0.5058 0.7740; 0.7394 0.7390 0.0310; 0.7352 0.7467 0.5339", "O": "0.1618 0.1352 0.1701; 0.0994 0.1391 0.4079; 0.1448 0.1175 0.6569; 0.0988 0.0967 0.9217; 0.0830 0.3539 0.1103; 0.1773 0.3932 0.3581; 0.0770 0.3549 0.6185; 0.1721 0.3450 0.8701; 0.1588 0.6174 0.1786; 0.0809 0.6466 0.4213; 0.1416 0.6176 0.6624; 0.1096 0.6099 0.9158; 0.0748 0.8770 0.1002; 0.1606 0.8652 0.3628; 0.0781 0.8566 0.6190; 0.1800 0.8421 0.8601; 0.4029 0.1393 0.1560; 0.3530 0.1236 0.4116; 0.3931 0.1397 0.6580; 0.3565 0.1366 0.9105; 0.3216 0.4258 0.1372; 0.4192 0.3695 0.3845; 0.3232 0.4041 0.6197; 0.4171 0.3962 0.8742; 0.3330 0.6126 0.3686; 0.3898 0.6445 0.6387; 0.3588 0.6376 0.9032; 0.3344 0.8937 0.1233; 0.4102 0.8761 0.3819; 0.3234 0.9006 0.6186; 0.4259 0.8988 0.8695; 0.6584 0.1120 0.1498; 0.6060 0.1086 0.4052; 0.6410 0.1123 0.6559; 0.6100 0.1106 0.9041; 0.5759 0.3524 0.1165; 0.6733 0.3531 0.3717; 0.5760 0.3515 0.6214; 0.6746 0.3495 0.8651; 0.6422 0.6069 0.1499; 0.5934 0.6093 0.3976; 0.6382 0.6112 0.6507; 0.6087 0.6090 0.8994; 0.5835 0.8565 0.1318; 0.6623 0.8558 0.3823; 0.5797 0.8558 0.6309; 0.6747 0.8543 0.8797; 0.9195 0.1045 0.1147; 0.8525 0.1453 0.3885; 0.8910 0.1416 0.6549; 0.8379 0.3711 0.1293; 0.9283 0.4043 0.3627; 0.8224 0.4038 0.6093; 0.9165 0.3898 0.8669; 0.8976 0.6207 0.1497; 0.8429 0.6462 0.3942; 0.8910 0.6421 0.6516; 0.8606 0.6402 0.8984; 0.8335 0.8638 0.1449; 0.9208 0.9078 0.3722; 0.8308 0.9018 0.6193; 0.9294 0.9150 0.8848"}}, "notes_on_the_results": {"doubts": ["In r²SCAN the band with the layers changing roles settled on another way than in r²SCAN+rVV10, so its top (60.5 meV per formula unit) isn't counted as this route's barrier."]}, "run_times": ["tighter r²SCAN+rVV10 relaxations of the phases in our DFT code, 4 runs (94 atoms): 62 to 307 s each on 8 vCPUs (AMD EPYC, Intel Xeon).", "one route's r²SCAN+rVV10 relaxations and elastic bands in our DFT code, with starts and steps from PET-MAD, 4 runs (94 atoms): 2,375 to 5,458 s each on 8 vCPUs (AMD EPYC).", "a search for paths with PET-MAD, and its r²SCAN+rVV10 saddles in our DFT code, 2 runs (94 atoms): 1,528 to 1,944 s each on 16 vCPUs (AMD EPYC).", "r²SCAN+rVV10 single points in our DFT code, with a search for lower electronic states and Bader charges (94 atoms): 1,953 s on 16 vCPUs (AMD EPYC).", "the phases, bands and saddle relaxed again in r²SCAN, in our DFT code, with steps from PET-MAD (94 atoms): 18,828 s on 8 vCPUs (AMD EPYC).", "tighter r²SCAN relaxations of the phases in our DFT code (94 atoms): 439 s on 8 vCPUs (AMD EPYC).", "r²SCAN single points in our DFT code, with a search for lower electronic states (94 atoms): 432 s on 16 vCPUs (Intel Xeon).", "the phases, bands and saddle relaxed again in PBEsol, in our DFT code, with steps from PET-MAD (94 atoms): 4,033 s on 8 vCPUs (AMD EPYC).", "tighter PBEsol relaxations of the phases in our DFT code (94 atoms): 765 s on 8 vCPUs (Intel Xeon).", "PBEsol single points in our DFT code, with a search for lower electronic states (94 atoms): 127 s on 16 vCPUs (AMD EPYC).", "the phases, bands and saddle relaxed again in LDA, in our DFT code, with steps from PET-MAD (94 atoms): 6,346 s on 8 vCPUs (AMD EPYC).", "tighter LDA relaxations of the phases in our DFT code (94 atoms): 490 s on 8 vCPUs (Intel Xeon).", "LDA single points in our DFT code, with a search for lower electronic states (94 atoms): 129 s on 16 vCPUs (AMD EPYC).", "HSE06 single points in our DFT code, with a search for lower electronic states (94 atoms): 134 s on one H200.", "r²SCAN+rVV10 single points in our DFT code, with a search for lower electronic states and Berry phases (94 atoms): 2,328 s on 16 vCPUs (Intel Xeon).", "r²SCAN single points in our DFT code, with a search for lower electronic states and Berry phases (94 atoms): 1,906 s on 16 vCPUs (AMD EPYC).", "PBEsol single points in our DFT code, with a search for lower electronic states and Berry phases (94 atoms): 694 s on 16 vCPUs (AMD EPYC).", "LDA single points in our DFT code, with a search for lower electronic states and Berry phases (94 atoms): 460 s on 16 vCPUs (AMD EPYC)."]}